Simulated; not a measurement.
{"formula": "Cs3B6H12S4Br", "space_group": "P6_3mc", "property": "spin–orbit splittings at the band edges", "method": {"name": "r²SCAN with spin–orbit coupling", "program": "dft", "known_error": "In our tests on 11 semiconductors with no atom heavier than tellurium, r²SCAN's split-off energies were typically 5% under the measured ones (in Carrier and Wei, arXiv:cond-mat/0403409), while its gaps are usually too narrow, and its spin splittings have had only one test against measurement (Sakano et al., arXiv:1205.3005)."}, "notes": ["The bands, and so the gap, were made self-consistent with spin–orbit coupling, with no atom moved.", "Coordinates of k are in the reciprocal axes of the conventional cell.", "The remaining notes are on the crystal's structure and ground state.", "The gap in r²SCAN is typically 20 to 30% too narrow, by our tests."], "structure": {"cell": {"a": 10.479, "c": 8.735}, "sites": [["Cs", "6c", 0.159, 0.841, 0], ["B", "6c", 0.2349, 0.7651, 0.3727], ["B", "6c", 0.432, 0.568, 0.662], ["H", "6c", 0.4297, 0.5703, 0.8003], ["H", "6c", 0.4939, 0.5061, 0.6113], ["H", "12d", 0.1089, 0.4107, 0.329], ["S", "2b", "1/3", "2/3", 0.2904], ["S", "6c", 0.2311, 0.7689, 0.5925], ["Br", "2a", 0, 0, 0.2528]], "relaxed_in": "r²SCAN", "starting_structure": "a calculated one from the Materials Project"}, "values": {"r²SCAN_gap_without_the_coupling_eV": 5.44, "r²SCAN_gap_with_the_coupling_eV": 5.38, "valence_top_at": "near k = (0.33, 0.17, 0)", "conduction_bottom_at": "near k = (0.21, 0, 0.33)", "valence_spin_splitting_meV": 9, "valence_spin_splitting_coefficient_α_eV_Å": 0.09, "conduction_spin_splitting_meV": 1}, "ground_state": {"method": "r²SCAN", "program": "dft", "energy_above_hull_meV_per_atom": 0, "magnetic_order": "none"}, "notes_on_the_results": {"notes": ["Without the coupling, neither edge is a threefold level that lies clear of the other bands, so no split-off energy is given.", "Spins at the valence edge: the band's two branches lie 9.0 meV apart. The edge lies 0.115 Å⁻¹ from M, where time reversal makes them meet, and 3.4 meV higher than the band there. Near M they part by 2αk, with a linear coefficient α of 0.09 eV Å along [2 1 0] and next to nothing across it. The edge was found in a direction in which α is under 0.05 eV Å. The spins keep mostly to one axis, along [0 1 0]. Their component along it makes up 97% of their squared length, with each direction of k weighted by its splitting squared. The points that are equivalent to it, or nearly, have other axes, and over them all the share is 50%. Rashba's pattern makes up 33% of the spins' squared length, with the same weights.", "Spins at the conduction edge: the band's two branches lie 1.1 meV apart. The edge lies 0.188 Å⁻¹ from A, where time reversal makes them meet, and 52 meV lower than the band there. That is more than the splitting, so the edge has been moved by something else, and no linear coefficient describes it."]}, "run_times": {"this_property": ["r²SCAN+SOC single point with band energies (52 atoms, 3×3×3 k-mesh, with a search for the band edges over many further k-points): 1.7 min on 16 vCPUs (AMD EPYC)."]}}